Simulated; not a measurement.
{"formula": "ScNiRhSn", "space_group": "F-43m", "property": "magnetic ground state among collinear orders", "method": {"name": "r²SCAN", "program": "dft", "known_error": "On metals of V to Ni other than oxides and halides in our tests, it told rightly whether a magnet has a net moment or is an antiferromagnet in 82 of 96, made strong magnets' net moments 14% too large on average, and gave moments to 13 of 22 that have no magnetic order. Its competing phases and elements may have used any of our builds. Put on one zero, their energies agreed within 0.13 meV per atom in nine of ten, but about one magnetic run in fifty ended in another state."}, "notes": ["The moments are spins alone, and a site's is that within a sphere whose radius is about 0.4 of its atom's shortest bond.", "The values with spin–orbit coupling rest on a further run, with no atom moved and the spins started along c. All the others leave it out.", "Plain r²SCAN's moments in the antiferromagnetic metals that we tested were about right where the measured ones are large, but 1 to 2 μB too high where those are about 2 μB or less. Plain r²SCAN also gives moments, small or large, to many metals that have no magnetic order."], "caution": "Some of these results are doubtful; see the notes after them.", "structure": {"cell": {"a": 6.326}, "sites": [["Sc", "4a", 0, 0, 0], ["Ni", "4c", 0.25, 0.25, 0.25], ["Rh", "4d", 0.75, 0.75, 0.75], ["Sn", "4b", 0.5, 0.5, 0.5]], "relaxed_in": "r²SCAN", "starting_structure": "a calculated one from the Open Quantum Materials Database"}, "values": {"magnetic_order": "antiferromagnetic", "kind_of_order_is_decided_in_this_method": true, "net_moment_μB_per_formula_unit": 0.0, "site_moments_μB": {"Ni": [0.34, -0.34]}, "with_spin_orbit": {"sizes_of_spin_moments_μB": {"Ni": 0.31}}, "without_it_on_the_same_k_points": {"sizes_of_spin_moments_μB": {"Ni": 0.32}}, "list_of_orders": [{"order": "the ground state's order (spins opposed in half of the Ni–Ni pairs at 4.47 Å)", "energy_meV_per_magnetic_atom": -7.7}, {"order": "no moments", "energy_meV_per_magnetic_atom": 0}]}, "ground_state": {"method": "r²SCAN", "program": "dft", "energy_above_hull_meV_per_atom": 52}, "notes_on_the_results": {"notes": ["By their coarse meshes of k-points, the list's energies can be several meV off.", "Spins are opposed in half of the Ni–Ni pairs at 4.47 Å and in all at 6.33 Å. The spins form alternating (111) layers, 3.7 Å apart. Only some starts reach its moments, and DFT often gives such a metal moments that the real one lacks, so this one's may not be real.", "This is the lowest state found from five collinear starts. The list's distances and energies, per Ni, are from rougher runs with fewer k-points, on the structure relaxed from parallel spins. With the full k-points, and relaxed only where that promised a gain, this state lies 5.0 meV per Ni below the state without moments. Relaxing this order promised next to no gain, so its structure is the one to which the parallel start relaxed."]}}